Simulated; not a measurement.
{"formula": "C14H6CaCuN2O8", "space_group": "P2_1/c", "property": "band gap and magnetic moments under pressure", "method": {"name": "r²SCAN+rVV10, from cells of slightly less and more volume with the shape and atoms relaxed, at 0 K", "program": "dft", "known_error": "In our tests of r²SCAN on nine mostly stiff crystals without moments, the gap's dE/d ln V was on average 1.0 eV from the measured one and its dE/dP 7 meV per GPa, though a soft crystal's error per GPa can be many times that, and those tests say nothing of a magnet's slopes."}, "notes": ["The remaining notes are on the crystal's structure and ground state.", "r²SCAN binds monovalent Cu in oxides too weakly against divalent Cu and the metal, by about 0.1 eV for each Cu atom in our test against measurement. So it makes Cu₂O unstable against CuO and Cu, though the real one is stable.", "Without a U, the gap in r²SCAN+rVV10 of a compound with moments on an open d shell can be several times too narrow.", "r²SCAN+rVV10 can choose the wrong magnetic order, or give one to a crystal that really has none."], "caution": "Some of these results are doubtful; see the notes after them.", "structure": {"cell": {"a": 4.845, "b": 15.169, "c": 9.469, "beta": 105.25}, "sites": [["Ca", "2a", 0, 0, 0], ["Cu", "2d", 0.5, 0, 0.5], ["C", "4e", 0.1515, 0.0199, 0.6792], ["C", "4e", 0.1823, 0.1856, 0.7264], ["C", "4e", 0.2598, 0.1109, 0.6622], ["C", "4e", 0.2806, 0.2331, 0.192], ["C", "4e", 0.4404, 0.642, 0.4456], ["C", "4e", 0.4605, 0.2294, 0.0991], ["C", "4e", 0.4645, 0.6923, 0.9574], ["O", "4e", 0.0268, 0.5089, 0.7489], ["O", "4e", 0.2285, 0.6411, 0.499], ["O", "4e", 0.2431, 0.5414, 0.1114], ["O", "4e", 0.4176, 0.0762, 0.0735], ["N", "4e", 0.4327, 0.1151, 0.5722], ["H", "4e", 0.0432, 0.1795, 0.7989], ["H", "4e", 0.2181, 0.1721, 0.2346], ["H", "4e", 0.3246, 0.6915, 0.0297]], "relaxed_in": "r²SCAN+rVV10", "starting_structure": "a measured one from the Crystallography Open Database"}, "values": {"gap_slope_with_pressure_meV_per_GPa": 2.0, "gap_slope_with_log_volume_eV": -0.05, "least_direct_gap_slope_with_log_volume_eV": 1.82, "log_moment_slope_with_log_volume": null, "hydrostatic_bulk_modulus_GPa": 23.5}, "ground_state": {"method": "r²SCAN+rVV10", "program": "dft", "energy_above_hull_meV_per_atom": 191, "band_gap_eV": 1.84, "magnetic_order": "ferromagnetic", "kind_of_order_is_decided_in_this_method": false}, "notes_on_the_results": {"notes": ["With 2% less and more volume (steps of 0.02 in ln V), and the shape and atoms relaxed, in the same magnetic order, the pressure changes by +0.51 and −0.43 GPa, which is a bulk modulus of 23.5 GPa. Each 1% of volume changes a by 0.46%, b by 0.12% and c by 0.31%, and the angles too.", "The r²SCAN+rVV10 gap changes by 0 meV when squeezed and by −1 meV when stretched, so dE/d ln V is −0.05 eV and dE/dP is 2.0 meV per GPa.", "The least direct gap changes by −37 meV when squeezed and by +35 meV when stretched, so its dE/d ln V is 1.82 eV and its dE/dP is −77.3 meV per GPa.", "The moments are too weak for a slope, at 0.038 μB per atom. From the squeezed cell to the stretched one, the integral of the spin density's size is 0.038, 0.038 and 0.038 μB per atom.", "A slope of under 1 eV in the volume is within the method's error, so even its sign is unsure.", "The remaining notes are on the crystal's structure and ground state.", "The magnetic order is undecided, since the lowest states are too close to rank with confidence."]}, "run_times": {"this_property": ["r²SCAN+rVV10 relaxation in a fixed cell, 9 runs (64 atoms, 64 k-points, spin-polarised): from 2.6 min (4 steps) to 6.6 min (7 steps) on 16 vCPUs (Intel Xeon), summing to 38 min.", "r²SCAN+rVV10 single point with band energies, 3 runs (64 atoms, 64 k-points, spin-polarised): from 1.9 min (bands at 47 k-points) to 2.4 min (bands at 34 k-points) on 16 vCPUs (Intel Xeon), summing to 6.4 min.", "Together these used 12 vCPU-hours."]}}